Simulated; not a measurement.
{"formula": "OsSbS", "space_group": "P2_1/c", "property": "band gap", "method": {"name": "HSE06, without phonons or spin–orbit coupling, but for the values that name the coupling", "program": "our DFT code"}, "notes": ["HSE06's band edges were sought on its k-mesh, at points where the ground state's bands lie at or near their edges, and where its own levels pointed to a narrower gap. So a place that symmetry doesn't fix is usually taken from those bands, and is only rough.", "The change that spin–orbit coupling makes to the gap is from HSE06 made self-consistent with it.", "Coordinates of k are in the reciprocal axes of the conventional cell."], "values": {"band_gap_eV": 1.91, "gap_type": "indirect", "valence_top_at": "zone-boundary point k = (0.5, 0, 0)", "conduction_bottom_at": "near k = (0.3, 0.34, 0.06)", "least_direct_gap_eV": 2.04, "least_direct_gap_at": "near k = (0.23, 0.31, 0.1)", "band_gap_with_spin_orbit_eV": 1.81, "least_direct_gap_with_spin_orbit_eV": 1.92}, "measured": ["Measured: band gap 1.2 eV (powder, 300 K, handbook value).", "Measured: band gap 1.2 eV (thermal gap, from data above 700 K, resistivity vs temperature)."], "structure": {"cell": {"a": 6.243, "b": 6.164, "c": 6.252, "beta": 111.48}, "sites": [["Os", "4e", 0.2044, 0.0132, 0.1978], ["Sb", "4e", 0.3509, 0.6296, 0.1277], ["S", "4e", 0.1466, 0.1323, 0.8197]], "relaxed_in": "r²SCAN", "starting_structure": "a calculated one from the Materials Project"}, "ground_state": {"method": "r²SCAN", "program": "our DFT code", "energy_above_hull_meV_per_atom": 0, "band_gap_eV": 1.34, "band_gap_with_spin_orbit_eV": 1.27, "magnetic_order": "none"}, "repeats": [{"of": "relaxation and ground state", "report": ["VASP relaxed OsSbS again in r²SCAN, from our DFT code's structure but with its own starting spins, with VASP's own PAW files and energies of the elements. Our DFT code's values are in brackets.", "It has space group P2_1/c, with a = 6.246 Å (6.243 Å), b = 6.166 Å (6.164 Å), c = 6.255 Å (6.252 Å), β = 111.49° (111.48°), and no atom shifted by more than 0.002 Å within the cell.", "Formation energy: −0.334 eV per atom (−0.335).", "Volume: 18.68 Å³ per atom (18.66).", "Gap in HSE06: 1.91 eV (1.91).", "Gap in r²SCAN: 1.35 eV (1.34).", "For the gap, VASP ran HSE06 on a coarse k-mesh. Its gap is corrected by the change in our DFT code's from that mesh to the ground state's, which is under 0.01 eV."], "run_times": {"this_calculation": ["The learned potential PET-OMat, finite-difference Hessian to precondition DFT's relaxation (12 atoms): 15 s on 4 vCPUs (AMD EPYC).", "Our DFT code, HSE06 single point with band energies (12 atoms, 12 k-points, bands at 3 k-points): 11 s on 16 vCPUs (AMD EPYC)."]}}], "notes_on_the_results": {"on_the_method": {"known_error": "In our tests on 13 compounds of Ru, Rh or Os without moments, to which it gave under 2.3 eV, HSE06's gap was always wider than the measured one, by 0.35 eV on average."}}, "run_times": {"this_property": ["Our DFT code, HSE06 single point with band energies, 2 runs (12 atoms): 16 s (20 k-points, bands at 4 k-points) and 40 s (72 k-points, bands at 7 k-points) on 16 vCPUs (AMD EPYC).", "Our DFT code, HSE06+SOC single point with band energies (12 atoms, 20 k-points, bands at 4 k-points): 2.4 min on 16 vCPUs (AMD EPYC).", "Together these used 54 vCPU-minutes."]}}